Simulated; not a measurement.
{"formula": "HfTe2", "space_group": "P-3m1", "property": "relaxed structure and ground state", "method": {"name": "PBE0", "program": "dft", "in_general": "The crystal is relaxed with density functional theory in a plane-wave PAW code, using PBE0, a hybrid functional with a quarter of exact exchange, with spin. DFT starts from a learned potential's guess (PET-MAD or PET-OMat) where that lies near the starting structure, and from the starting structure too where the guess goes far. A few collinear magnetic orders are tried wherever a moment survives, and the relaxation keeps the starting symmetry unless such an order lowers it. All this is at 0 K, for perfectly ordered crystals, without zero-point energy, spin–orbit coupling, a Hubbard U or long-range dispersion forces. Here r²SCAN relaxes each crystal first and searches its magnetic orders. PBE0 then relaxes it again on a coarser k-mesh, and its energy is corrected to the usual mesh by the change that r²SCAN shows between the two. In HSE06, where we tested it, that leaves an error of about 2 meV per atom in an insulator, and up to 20 in a metal. Where both functionals give a crystal no moments and a gap of over 0.15 eV, and r²SCAN shows that the coarser mesh displaces its structure, that is corrected in the same way.", "caveats": ["Spin–orbit coupling, which is left out, may narrow this gap. In our tests on 257 tellurides, pooled over methods from PBE and r²SCAN to hybrids and G₀W₀, it took 0.2 eV off the gap in the median, and up to 0.6."]}, "caution": "Some of these results are doubtful; see the notes after them.", "values": {"volume_Å3_per_atom": 33.09, "density_g_per_cm3": 7.26, "formation_energy_eV_per_atom": -1.018, "band_gap_eV": 0.7, "least_direct_gap_eV": 1.72, "magnetic_order": "none"}, "structure": {"cell": {"a": 4.002, "c": 7.155}, "sites": [["Hf", "1a", 0, 0, 0], ["Te", "2d", "1/3", "2/3", 0.2429]], "relaxed_in": "PBE0", "starting_structure": "a calculated one from the Materials Project", "before_relaxation": {"space_group": "P-3m1", "cell": {"a": 3.992, "c": 7.032}, "sites": [["Hf", "1a", 0, 0, 0], ["Te", "2d", "1/3", "2/3", 0.2473]]}}, "notes_on_the_results": {"notes": ["Relaxed HfTe₂: space group P-3m1, 3 atoms in the primitive cell, 33.09 Å³ per atom, 7.26 g/cm³", "Neighbours: Hf has 6 Te at 2.89 Å [HfTe₆ octahedron]. Te has 3 Hf at 2.89 Å.", "The strongest bonds, judged by their lengths, form layers, and the shortest contact between those is Te–Te at 4.34 Å.", "Formation energy: −1.018 eV per atom, from hcp Hf (space group P6_3/mmc) and trigonal Te (space group P3_121).", "Magnetism: no moments. No lower state with moments came from a search in r²SCAN.", "PBE0 began from r²SCAN's result, and ran on a coarser k-mesh. r²SCAN makes this crystal a metal, unlike PBE0, so it can't correct the energy for that mesh, which may leave it off by up to about 20 meV per atom.", "r²SCAN had relaxed the crystal to 32.53 Å³ per atom.", "Band gap (PBE0): 0.70 eV, indirect, from Γ to L. The least direct gap is 1.72 eV, at Γ. Spin–orbit coupling, which is left out, may narrow this gap. In our tests on 257 tellurides, pooled over methods from PBE and r²SCAN to hybrids and G₀W₀, it took 0.2 eV off the gap in the median, and up to 0.6. On this structure r²SCAN has no gap. PBE0 is meant for wide gaps. In our tests, those that it put under 5 eV were 0.5 eV too wide on average, though ZnO's and AgCl's were a little too narrow."], "on_the_method": {"caveats": ["On this structure r²SCAN has no gap. PBE0 is meant for wide gaps. In our tests, those that it put under 5 eV were 0.5 eV too wide on average, though ZnO's and AgCl's were a little too narrow."]}}, "run_times": {"this_calculation": ["r²SCAN single point, 6 runs (3 atoms): from 4 s (375 k-points, light settings) to 12 s (2,890 k-points) on 4 vCPUs (AMD EPYC), summing to 42 s.", "r²SCAN relaxation (3 atoms, 450 k-points, 8 steps): 16 s on 4 vCPUs (AMD EPYC).", "r²SCAN relaxation (3 atoms, 2,890 k-points, 4 steps): 13 s on 16 vCPUs (AMD EPYC).", "PBE0 relaxation (3 atoms, 288 k-points, 8 steps): 5.4 min on 16 vCPUs (Intel Xeon).", "r²SCAN single point with band energies, 2 runs (3 atoms, 576 k-points): 5 s (bands at 26 k-points) and 8 s (bands at 257 k-points) on 4 vCPUs (AMD EPYC).", "r²SCAN single point with band energies (3 atoms, 576 k-points, bands at 858 k-points): 10 s on 16 vCPUs (AMD EPYC).", "PBE0 single point (3 atoms, 196 k-points): 12 s on 16 vCPUs (Intel Xeon).", "PBE0 single point with band energies (3 atoms, 196 k-points, bands at 1 k-point): 12 s on 16 vCPUs (AMD EPYC).", "Together these used 1.7 vCPU-hours."]}}